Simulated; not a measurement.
{"series": "In on Ge's site in different crystals", "what_changes": "the host, in order of its band gap", "about": "These values are gathered from the members' own records, and the series may have further members that aren't given here. A pair of members is compared in the methods that have both. The methods disagree on it if two put it in opposite orders, each by more than any stated margin, and it's otherwise too close to tell if one is within that margin. Signs are counted likewise. A percentage is null where the mean size is within the margin. Agreement between methods doesn't show that they're right.", "quantities": [{"quantity": "the donor level, at which it stops being positive, in eV below the conduction-band bottom", "methods_and_checks": ["Each member is one guest atom in a supercell at one k-point, corrected for the cell's size, and usually by a larger cell in r²SCAN, which in narrow gaps has four. With VASP its structures were searched for in PBEsol and relaxed in r²SCAN, with rVV10 where that is named. The hybrids HSE06 and DD-RSH-CAM, in our DFT code, start mainly from those and from each other's, and r²SCAN's levels are set against HSE06's band edges, so the three aren't independent. Spin–orbit coupling is left out. Where an element has several sites, members may be on different ones. A value that isn't settled is left out, and the members' own records have further doubts. On 104 measured levels r²SCAN was 14% of the gap off on average, which passed our mark. It missed on 3d metals on a site and in Ge. On 105 measured levels HSE06 was 13% of the gap off on average, which passed our mark. It missed on 3d metals on a site, on interstitials and in Ge. On 98 measured levels DD-RSH-CAM was 16% of the gap off on average, which passed our mark. It missed on 3d metals on a site, on interstitials, in Ge, on single acceptors, on interstitial hydrogen and on 3d metals. The tests of the method as it's run here weren't blind: the calculation, and our rules for which values count, were refined after results on those cases had been seen, though nothing was fitted to them. In earlier blind tests against measurement, all three passed our mark on hydrogen and missed it on single donors, and r²SCAN passed it on 3d metals and missed it on single acceptors. A level in the gap is never negative, so the tally of signs says nothing here."], "members": [{"member": "Ge (Fd-3m)", "note": "None was found in each method."}, {"member": "GeTe (R3m)", "note": "None is counted, though there may be one, in each method."}, {"member": "GeSi3 (P-4m2)", "note": "None was found in each method."}, {"member": "GeSi (F-43m)", "note": "None was found in r²SCAN. None is counted, though there may be one, in HSE06 and DD-RSH-CAM."}, {"member": "GeSe (Pnma)", "note": "A spread carrier makes it less sure in HSE06 and DD-RSH-CAM. None is counted, though there may be one, in r²SCAN+rVV10.", "HSE06": 1.04, "DD-RSH-CAM": 0.97}, {"member": "Ge4Se3S (P-1)", "note": "None is counted, though there may be one, in r²SCAN+rVV10.", "HSE06": 1.12, "DD-RSH-CAM": 1.04}, {"member": "Ge4SeS3 (P-1)", "note": "None is counted, though there may be one, in r²SCAN+rVV10.", "HSE06": 1.15, "DD-RSH-CAM": 1.07}, {"member": "GeSe2 (I-42d)", "note": "None is counted, though there may be one, in r²SCAN+rVV10.", "HSE06": 2.23, "DD-RSH-CAM": 2.46}, {"member": "GeO2 (P4_2/mnm)", "note": "None is counted, though there may be one, in r²SCAN and HSE06. In DD-RSH-CAM a state came from a start with a further trapped hole, which r²SCAN wasn't given.", "DD-RSH-CAM": 4.02}, {"member": "GeO2 (P3_121)", "note": "It is (+3/−1) in HSE06. It is (+3/0) in DD-RSH-CAM. It isn't settled in r²SCAN.", "HSE06": 3.89, "DD-RSH-CAM": 5.0}], "agreement": {"margin": 0.05, "HSE06 against DD-RSH-CAM": {"on_each_member's_sign": {"agree": 5, "disagree": 0}, "on_each_pair's_order": {"agree": 9, "disagree": 0, "too_close_to_tell": 1}, "mean_difference": -0.222, "mean_absolute_difference_as_percent_of_the_mean_size": 14.9, "mean_absolute_difference_in_changes_between_members_as_percent_of_their_mean_size": 28.4}}}, {"quantity": "the acceptor level, at which it turns negative, in eV above the valence-band top", "methods_and_checks": ["Each member is one guest atom in a supercell at one k-point, corrected for the cell's size, and usually by a larger cell in r²SCAN, which in narrow gaps has four. With VASP its structures were searched for in PBEsol and relaxed in r²SCAN, with rVV10 where that is named. The hybrids HSE06 and DD-RSH-CAM, in our DFT code, start mainly from those and from each other's, and r²SCAN's levels are set against HSE06's band edges, so the three aren't independent. Spin–orbit coupling is left out. Where an element has several sites, members may be on different ones. A value that isn't settled is left out, and the members' own records have further doubts. On 104 measured levels r²SCAN was 14% of the gap off on average, which passed our mark. It missed on 3d metals on a site and in Ge. On 105 measured levels HSE06 was 13% of the gap off on average, which passed our mark. It missed on 3d metals on a site, on interstitials and in Ge. On 98 measured levels DD-RSH-CAM was 16% of the gap off on average, which passed our mark. It missed on 3d metals on a site, on interstitials, in Ge, on single acceptors, on interstitial hydrogen and on 3d metals. The tests of the method as it's run here weren't blind: the calculation, and our rules for which values count, were refined after results on those cases had been seen, though nothing was fitted to them. In earlier blind tests against measurement, all three passed our mark on hydrogen and missed it on single donors, and r²SCAN passed it on 3d metals and missed it on single acceptors. A level in the gap is never negative, so the tally of signs says nothing here."], "members": [{"member": "Ge (Fd-3m)", "note": "It is probably shallower than is given in r²SCAN. A spread carrier makes it less sure in HSE06 and DD-RSH-CAM.", "r²SCAN": 0.06, "HSE06": 0.08, "DD-RSH-CAM": 0.12}, {"member": "GeTe (R3m)", "note": "A spread carrier makes it less sure in HSE06 and DD-RSH-CAM.", "r²SCAN+rVV10": 0.09, "HSE06": 0.18, "DD-RSH-CAM": 0.08}, {"member": "GeSi3 (P-4m2)", "note": "It is probably shallower than is given in r²SCAN. A spread carrier makes it less sure in HSE06 and DD-RSH-CAM.", "r²SCAN": 0.04, "HSE06": 0.14, "DD-RSH-CAM": 0.18}, {"member": "GeSi (F-43m)", "note": "A spread carrier makes it less sure in HSE06 and DD-RSH-CAM.", "r²SCAN": 0.14, "HSE06": 0.19, "DD-RSH-CAM": 0.24}, {"member": "GeSe (Pnma)", "note": "A spread carrier makes it less sure in HSE06 and DD-RSH-CAM.", "r²SCAN+rVV10": 0.33, "HSE06": 0.52, "DD-RSH-CAM": 0.51}, {"member": "Ge4Se3S (P-1)", "r²SCAN+rVV10": 0.49, "HSE06": 0.51, "DD-RSH-CAM": 0.5}, {"member": "Ge4SeS3 (P-1)", "r²SCAN+rVV10": 0.61, "HSE06": 0.63, "DD-RSH-CAM": 0.63}, {"member": "GeSe2 (I-42d)", "note": "It rests on a trapped carrier's orbital in r²SCAN+rVV10.", "r²SCAN+rVV10": 0.43, "HSE06": 0.29, "DD-RSH-CAM": 0.47}, {"member": "GeO2 (P4_2/mnm)", "note": "It rests on a trapped carrier's orbital in r²SCAN. In DD-RSH-CAM a state came from a start with a further trapped hole, which r²SCAN wasn't given.", "r²SCAN": 0.67, "HSE06": 0.22, "DD-RSH-CAM": 1.4}, {"member": "GeO2 (P3_121)", "note": "It is (+3/−1) in HSE06. It rests on a trapped carrier's orbital in r²SCAN.", "r²SCAN": 2.34, "HSE06": 1.7, "DD-RSH-CAM": 3.64}], "agreement": {"margin": 0.05, "all methods": {"on_each_member's_sign": {"agree": 9, "disagree": 0, "too_close_to_tell": 1}, "on_each_pair's_order": {"agree": 31, "disagree": 5, "too_close_to_tell": 9}}, "DD-RSH-CAM against HSE06": {"on_each_member's_sign": {"agree": 10, "disagree": 0}, "on_each_pair's_order": {"agree": 32, "disagree": 4, "too_close_to_tell": 9}, "mean_difference": 0.331, "mean_absolute_difference_as_percent_of_the_mean_size": 79.6, "mean_absolute_difference_in_changes_between_members_as_percent_of_their_mean_size": 134.0}, "r²SCAN against HSE06": {"on_each_member's_sign": {"agree": 4, "disagree": 0, "too_close_to_tell": 1}, "on_each_pair's_order": {"agree": 7, "disagree": 0, "too_close_to_tell": 3}, "mean_difference": 0.184, "mean_absolute_difference_as_percent_of_the_mean_size": 54.1, "mean_absolute_difference_in_changes_between_members_as_percent_of_their_mean_size": 59.6}, "r²SCAN+rVV10 against HSE06": {"on_each_member's_sign": {"agree": 5, "disagree": 0}, "on_each_pair's_order": {"agree": 8, "disagree": 1, "too_close_to_tell": 1}, "mean_difference": -0.036, "mean_absolute_difference_as_percent_of_the_mean_size": 21.6, "mean_absolute_difference_in_changes_between_members_as_percent_of_their_mean_size": 64.6}}}, {"quantity": "formation energy from the elements at 0 K, with the Fermi level in mid-gap, in eV", "methods_and_checks": ["The guest comes from its element at 0 K, and any atom that it replaces returns to its own, so no compound limits their chemical potentials. The Fermi level is in the middle of HSE06's gap, and each method has its own lowest charge there. The elements have r²SCAN's structures and magnetic orders in each method, but for weak moments and moves worth under 0.05 eV, and any change that r²SCAN found in a larger supercell is added in each. Unless it's noted otherwise, the r²SCAN and rev-vdW-DF2 values are VASP's, shifted by our DFT code's difference from it on single points in r²SCAN. The HSE06 value comes from the same code and supercells as its levels, with no dispersion forces. The rev-vdW-DF2 value comes from single points in VASP on r²SCAN's structures and spins, at each charge within 0.5 eV of the lowest in r²SCAN. HSE06's and rev-vdW-DF2's formation energies haven't been checked against measurements."], "members": [{"member": "Ge (Fd-3m)", "r²SCAN": 0.47, "HSE06": 0.64, "rev-vdW-DF2": 0.75}, {"member": "GeTe (R3m)", "r²SCAN+rVV10": -0.47, "HSE06": -0.37, "rev-vdW-DF2": -0.18}, {"member": "GeSi3 (P-4m2)", "r²SCAN": 1.27, "HSE06": 1.36, "rev-vdW-DF2": 1.4}, {"member": "GeSi (F-43m)", "r²SCAN": 1.08, "HSE06": 1.16, "rev-vdW-DF2": 1.23}, {"member": "GeSe (Pnma)", "r²SCAN+rVV10": -0.39, "HSE06": -0.21, "rev-vdW-DF2": -0.11}, {"member": "Ge4Se3S (P-1)", "r²SCAN+rVV10": -0.46, "HSE06": -0.29, "rev-vdW-DF2": -0.15}, {"member": "Ge4SeS3 (P-1)", "r²SCAN+rVV10": -0.45, "HSE06": -0.28, "rev-vdW-DF2": -0.14}, {"member": "GeSe2 (I-42d)", "r²SCAN+rVV10": -0.53, "HSE06": -0.34, "rev-vdW-DF2": -0.21}, {"member": "GeO2 (P4_2/mnm)", "note": "The shift of VASP's values is 0.28 eV downwards. In DD-RSH-CAM a state came from a start with a further trapped hole, which r²SCAN wasn't given.", "r²SCAN": 1.97, "HSE06": 2.12, "rev-vdW-DF2": 2.54}, {"member": "GeO2 (P3_121)", "r²SCAN": 2.55, "HSE06": 2.93, "rev-vdW-DF2": 2.48}], "agreement": {"margin": 0.1, "all methods": {"on_each_member's_sign": {"agree": 10, "disagree": 0}, "on_each_pair's_order": {"agree": 34, "disagree": 0, "too_close_to_tell": 11}}, "rev-vdW-DF2 against HSE06": {"on_each_member's_sign": {"agree": 10, "disagree": 0}, "on_each_pair's_order": {"agree": 34, "disagree": 0, "too_close_to_tell": 11}, "mean_difference": 0.089, "mean_absolute_difference_as_percent_of_the_mean_size": 18.5, "mean_absolute_difference_in_changes_between_members_as_percent_of_their_mean_size": 15.5}, "r²SCAN against HSE06": {"on_each_member's_sign": {"agree": 5, "disagree": 0}, "on_each_pair's_order": {"agree": 10, "disagree": 0}, "mean_difference": -0.174, "mean_absolute_difference_as_percent_of_the_mean_size": 10.6, "mean_absolute_difference_in_changes_between_members_as_percent_of_their_mean_size": 12.3}, "r²SCAN+rVV10 against HSE06": {"on_each_member's_sign": {"agree": 5, "disagree": 0}, "on_each_pair's_order": {"agree": 1, "disagree": 0, "too_close_to_tell": 9}, "mean_difference": -0.162, "mean_absolute_difference_as_percent_of_the_mean_size": 54.4, "mean_absolute_difference_in_changes_between_members_as_percent_of_their_mean_size": null}}}]}